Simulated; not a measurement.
{"formula": "Ag10Si3S11", "space_group": "P-1", "property": "a calculation that gave no result", "of": {"calculation": "the study of a defect", "settings": {"put": "Yb", "on": "Ag", "light": true}}, "method": {"name": "the study of a defect, for the crystal as relaxed in r²SCAN", "program": "VASP 6.6.1"}, "notes": ["The remaining notes are on the crystal's structure and ground state.", "r²SCAN puts Cu's and Ag's filled d levels too high, so such a compound's gap is typically 0.6 to 1.1 eV too narrow, and can close."], "caution": "The crystal's structure or ground state is in some doubt; see the notes after the results.", "structure": {"cell": {"a": 6.433, "b": 12.389, "c": 13.569, "alpha": 68.7, "beta": 80.06, "gamma": 79.15}, "sites": [["Ag", "2i", 0.0087, 0.2668, 0.3129], ["Ag", "2i", 0.0588, 0.687, 0.4706], ["Ag", "2i", 0.1143, 0.9625, 0.6534], ["Ag", "2i", 0.2051, 0.5852, 0.0357], ["Ag", "2i", 0.2349, 0.4007, 0.8316], ["Ag", "2i", 0.2864, 0.8375, 0.1225], ["Ag", "2i", 0.2851, 0.3615, 0.6297], ["Ag", "2i", 0.3278, 0.0234, 0.9009], ["Ag", "2i", 0.3916, 0.9674, 0.2989], ["Ag", "2i", 0.3367, 0.7308, 0.8108], ["Si", "2i", 0.1938, 0.1793, 0.0639], ["Si", "2i", 0.3024, 0.5137, 0.3021], ["Si", "2i", 0.4845, 0.2094, 0.4604], ["S", "2i", 0.0168, 0.5258, 0.6647], ["S", "2i", 0.0312, 0.3285, 0.1049], ["S", "2i", 0.1053, 0.0175, 0.1782], ["S", "2i", 0.1111, 0.2021, 0.911], ["S", "2i", 0.1945, 0.8639, 0.5141], ["S", "2i", 0.285, 0.1564, 0.609], ["S", "2i", 0.3232, 0.6796, 0.3084], ["S", "2i", 0.3954, 0.1718, 0.3365], ["S", "2i", 0.4704, 0.4962, 0.1577], ["S", "2i", 0.4705, 0.8186, 0.9456], ["S", "2i", 0.4819, 0.3963, 0.4295]], "relaxed_in": "r²SCAN", "starting_structure": "a calculated one from the Materials Project"}, "ground_state": {"method": "r²SCAN", "program": "our DFT code", "energy_above_hull_meV_per_atom": 0, "magnetic_order": "none"}, "notes_on_the_results": {"notes": ["Its levels aren't settled, since at a charge of +2, +1, 0 and −1 a run didn't finish or didn't settle.", "The remaining notes are on the crystal's structure and ground state.", "The crystal's relaxation moved far from the starting structure."]}, "run_times": {"this_calculation": ["Our DFT code, r²SCAN single point (48 atoms, 12 k-points): 7 s on 16 vCPUs (AMD EPYC).", "Our DFT code, HSE06 single point with band energies (48 atoms, 6 k-points, bands at 1 k-point): 4.8 min on 32 vCPUs (Intel Xeon).", "Our DFT code, r²SCAN single point with band energies (48 atoms, 30 k-points, bands at 4 k-points): 61 s on 16 vCPUs (Intel Xeon).", "Our DFT code, r²SCAN DFPT Γ-point phonons, permittivity and Born charges with their ground state (48 atoms, 24 k-points, further k-points of its own for the field's response): 38 min on 16 vCPUs (Intel Xeon).", "Our DFT code, r²SCAN DFPT Γ-point phonons with their ground state (48 atoms, 72 k-points): 70 min on 16 vCPUs (Intel Xeon).", "pydefect, finite-size charge corrections, 12 runs: 2 to 3 s each on 4 vCPUs, summing to 29 s."]}}